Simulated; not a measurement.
{"property": "binding energies and charge levels of a defect pair", "host": "α-quartz SiO₂", "formula": "SiO2", "space_group": "P3_221", "defect": "an interstitial O next to an interstitial O", "symbol": "O_i–O_i", "method": "The defects' values and the gaps are calculated by DFT, and not measured. The main ones are the hybrid HSE06's, with PBE0's and r²SCAN's beside them where those were obtained. The program is the DFT code (and for some runs version 0.2.0), a plane-wave PAW code, at 420 eV, with one mean-value k-point in each supercell. In every functional the cell is held at r²SCAN's lattice, and the host's sites and the distances between them are r²SCAN's. At each charge r²SCAN relaxed many starts in the small cell (sites, bonds made or broken, spins and random moves), and the best of those in the main cell. HSE06 then relaxed the best few at the charges that might be stable, with further starts where a carrier might settle on one atom. PBE0, whose gap is wider, relaxed HSE06's lowest states again. Charged cells have Kumagai and Oba's correction (Phys. Rev. B 89, 195205), by our own code, with the static permittivity. Band edges are the perfect crystal's in the same functional, a hybrid's from a coarse mesh plus r²SCAN's change to a fine one, and they aren't shifted to the measured gap. As a check of the size, r²SCAN's lowest structures were relaxed again in the large cell. There is no spin–orbit coupling, dispersion term or vibrational energy. Each run's spin is collinear and fixed. Open shells with no net spin were tried only on dangling bonds in a covalent crystal, or where some moments had turned over by themselves. Holes on separate anions were mostly tried only with parallel spins, so their net spin is undecided.", "known_error": "Against 60 measured levels of pairs, most of them in Si and none a deep one in an oxide, this method's HSE06 missed by 0.09 eV on average and by at most 0.42, so close levels or spins may be in the wrong order, and 14 of the 60 came out metastable or at or beyond a band's edge. Against 18 measured binding energies HSE06 missed by 0.21 eV on average and by at most 0.74, nearly always binding too strongly. Other functionals' values weren't checked against measurements. Levels in wide-gap oxides and nitrides are probably less sure, since they move with the share of exact exchange. The large cell moved about 95% of r²SCAN's levels and bindings by 0.09 eV or less, though it tends to move a layered host's further. Searching 61 defects again, with three times the random moves, found a lower state in HSE06 for 5 of them, by 0.2 to 0.5 eV, and at 7 of 183 stable charges.", "definitions": "The two parts are nearest neighbours of their kinds of site, and an interstitial lies beside its partner or on an atom beside it. A binding energy is the separate parts' energy less the pair's, so it's positive where they attract. At a fixed charge the parts share it in the cheapest way that their counted states allow, which may leave a hole (h⁺) or an electron (e⁻) to the crystal. At a given Fermi level each has its own stable charge, and electrons come and go at that level. A neutral defect is the lowest of its neutral state and its charged ones with their carriers given to the crystal, at the band's edge or self-trapped. Each charge has the lowest sites, shape and spin that were found for it, so a level may join states on unlike sites. Levels are thermodynamic. Stable charges, structures and unlabelled values are HSE06's. A level at or just beyond an edge is of a localised state, and may lie inside the real gap, above all where HSE06's is too narrow. Another functional's values are for the same charges, from its own valence band, and may lie outside its own gap. They're left out where no such state was obtained in it, or its lowest isn't counted. A state isn't counted if a carrier has over 30% of its weight spread on the far half of the atoms, so shallow, hydrogen-like levels are missing, and such a donor or acceptor shows as charged across the gap. Nor is one in which the host breaks down at an extreme charge, by joining its anions with more holes than the parts bring or by further atoms leaving their sites, though most that have a milder charge's shape do count, as do most pairs with v_O at +2. Such states weren't searched in full. A state's energy is its cell's less the perfect cell's, with its electrons exchanged at the valence band's top and no reservoir for its atoms. Its nearest atoms are in Å from its middle. An atom's moment is the spin in its share of the cell, which can be a neighbour's dangling bond's. A small v is a vacancy.", "notes_with_values_in_HSE06_unless_they_name_another_method": ["Some of these results are doubtful; see the notes after them."], "band_gap_eV": {"HSE06": 7.78, "PBE0": 8.55, "r2SCAN": 6.6}, "binding_energies": {"at_fixed_charge": [{"reaction": "O_i(0) + O_i(+1) → O_i–O_i(+1)", "binding_eV": {"HSE06": 1.69, "PBE0": 1.67, "r2SCAN": 2.14, "r2SCAN_in_the_large_cell": 1.97}}, {"reaction": "O_i(0) + O_i(0) → O_i–O_i(0)", "binding_eV": {"HSE06": 1.98, "PBE0": 1.99, "r2SCAN": 2.07, "r2SCAN_in_the_large_cell": 1.82}}, {"reaction": "O_i(-1) + O_i(0) → O_i–O_i(-1)", "binding_eV": {"HSE06": 1.87, "PBE0": 1.88, "r2SCAN": 1.78, "r2SCAN_in_the_large_cell": 1.74}}, {"reaction": "O_i(-1) + O_i(-1) → O_i–O_i(-2)", "binding_eV": {"HSE06": 0.77, "PBE0": 0.78, "r2SCAN": 0.55, "r2SCAN_in_the_large_cell": 0.6}}, {"reaction": "O_i(-2) + O_i(-1) → O_i–O_i(-3)", "binding_eV": {"HSE06": -1.73, "PBE0": -1.73, "r2SCAN": -1.64, "r2SCAN_in_the_large_cell": -1.55}}], "by_fermi_level_in_HSE06": [{"fermi_level": "the valence band's top", "reaction": "O_i(+1) + O_i(+1) + e⁻ → O_i–O_i(+1)", "doubt": "Undecided, since in HSE06 it would move by -1.0 eV with the rearranged states that aren't counted.", "binding_eV": {"HSE06": 0.57}}, {"fermi_level": "mid-gap", "reaction": "O_i(0) + O_i(0) → O_i–O_i(0)", "binding_eV": {"HSE06": 1.98}}, {"fermi_level": "the conduction band's bottom", "reaction": "O_i(-2) + O_i(-2) → O_i–O_i(-3) + e⁻", "binding_eV": {"HSE06": -4.95}}], "between_neutral_defects_in_HSE06": {"binding_eV": {"HSE06": 1.98}, "with_their_carriers_in_the_crystal": []}}, "stable_charges_in_HSE06": [1, 0, -1, -2, -3], "charge_transition_levels": [{"transition": "(+1/0)", "above_valence_band_eV": {"HSE06": 0.82, "PBE0": 1.19, "r2SCAN": 0.35, "r2SCAN_in_the_large_cell": 0.39}, "below_conduction_band_in_HSE06_eV": 6.96}, {"transition": "(0/-1)", "above_valence_band_eV": {"HSE06": 4.24, "PBE0": 4.64, "r2SCAN": 3.39, "r2SCAN_in_the_large_cell": 3.25}, "below_conduction_band_in_HSE06_eV": 3.54}, {"transition": "(-1/-2)", "above_valence_band_eV": {"HSE06": 5.23, "PBE0": 5.63, "r2SCAN": 4.33, "r2SCAN_in_the_large_cell": 4.31}, "below_conduction_band_in_HSE06_eV": 2.55}, {"transition": "(-2/-3)", "above_valence_band_eV": {"HSE06": 7.05, "PBE0": 7.46, "r2SCAN": 5.99, "r2SCAN_in_the_large_cell": 5.98}, "below_conduction_band_in_HSE06_eV": 0.73}], "parts_alone": {"O_i": {"stable_charges_in_HSE06": [1, 0, -1, -2], "charge_transition_levels": [{"transition": "(+1/0)", "above_valence_band_eV": {"HSE06": 1.12, "PBE0": 1.51, "r2SCAN": 0.28, "r2SCAN_in_the_large_cell": 0.25}, "below_conduction_band_in_HSE06_eV": 6.67}, {"transition": "(0/-1)", "above_valence_band_eV": {"HSE06": 4.13, "PBE0": 4.53, "r2SCAN": 3.1, "r2SCAN_in_the_large_cell": 3.17}, "below_conduction_band_in_HSE06_eV": 3.65}, {"transition": "(-1/-2)", "above_valence_band_eV": {"HSE06": 4.56, "PBE0": 4.95, "r2SCAN": 3.79, "r2SCAN_in_the_large_cell": 3.83}, "below_conduction_band_in_HSE06_eV": 3.22}]}}, "states": [{"method": "HSE06", "charge": 2, "stable_for_fermi_levels_eV": null, "net_spin_μB": 0, "structure": "One O lies between the sites, with 1 O at 1.12 Å. One O lies between the sites, with 1 O at 1.12 Å. Those two atoms are 1.12 Å apart.", "energy_eV": {"HSE06": -1126.056}, "of_which_Kumagai_Oba_correction_eV": 1.667}, {"method": "HSE06", "charge": 1, "stable_for_fermi_levels_eV": [0.0, 0.82], "net_spin_μB": 1, "structure": "One O lies between the sites, with 1 O at 1.13 Å. One O lies between the sites, with 1 O at 1.13 Å. Those two atoms are 1.13 Å apart. Its largest moments, in μB, are 0.50 on O and 0.50 on O.", "energy_eV": {"HSE06": -1127.488}, "of_which_Kumagai_Oba_correction_eV": 0.482, "nearest_atoms": ["O 0.22 0.13 -0.51", "O -0.22 -0.13 0.51", "O 2.19 0.70 -0.11", "O -1.70 -1.55 0.11"], "next_state_found": {"method": "HSE06", "higher_by_eV": {"HSE06": 0.29}, "net_spin_μB": 1, "structure": "One O lies between the sites, with 1 O at 1.14 Å. One O lies between the sites, with 1 O at 1.14 Å. Those two atoms are 1.14 Å apart. Its largest moments, in μB, are 0.63 on O and 0.39 on O."}}, {"method": "HSE06", "charge": 0, "stable_for_fermi_levels_eV": [0.82, 4.24], "net_spin_μB": 2, "structure": "One O lies between the sites, with 1 O at 1.18 Å. One O lies between the sites, with 1 O at 1.18 Å. Those two atoms are 1.18 Å apart. Its largest moments, in μB, are 0.99 on O and 0.93 on O.", "energy_eV": {"HSE06": -1126.667}, "of_which_Kumagai_Oba_correction_eV": 0, "nearest_atoms": ["O 0.21 0.38 0.40", "O -0.21 -0.38 -0.40", "O 2.29 -0.48 -0.63"], "next_state_found": {"method": "HSE06", "higher_by_eV": {"HSE06": 0.03}, "net_spin_μB": 2, "structure": "One O lies between the sites, with 1 O at 1.18 Å. One O lies between the sites, with 1 O at 1.18 Å. Those two atoms are 1.18 Å apart. Its largest moments, in μB, are 1.00 on O and 0.93 on O."}}, {"method": "HSE06", "charge": -1, "stable_for_fermi_levels_eV": [4.24, 5.23], "net_spin_μB": 1, "structure": "One O lies between the sites, with 1 O at 1.29 Å and 1 Si at 1.97 Å. One O lies between the sites, with 1 O at 1.29 Å and 1 Si at 2.03 Å. Those two atoms are 1.29 Å apart. Its largest moments, in μB, are 0.51 on O and 0.45 on O.", "energy_eV": {"HSE06": -1122.424}, "of_which_Kumagai_Oba_correction_eV": 0.242, "nearest_atoms": ["O -0.13 -0.19 -0.60", "O 0.13 0.19 0.60", "Si 1.07 0.70 -1.89", "Si 0.07 -1.49 1.75", "O -1.38 -1.65 1.05", "O -3.80 -2.10 0.70"], "next_state_found": {"method": "HSE06", "higher_by_eV": {"HSE06": 0.04}, "net_spin_μB": 1, "structure": "One O lies between the sites, with 2 Si at 1.60 to 1.66 Å. One O lies between the sites, with 1 O at 1.29 Å and 1 Si at 1.86 Å. One O lies between the sites, with 1 O at 1.29 Å and 1 Si at 2.11 Å. A 2-fold site of O is empty, 1.15 Å from the O, 1.34 Å from the O and 1.32 Å from the O. Its largest moments, in μB, are 0.56 on O and 0.41 on O."}}, {"method": "HSE06", "charge": -2, "stable_for_fermi_levels_eV": [5.23, 7.05], "net_spin_μB": 0, "structure": "One O lies between the sites, with 1 O at 1.44 Å and 1 Si at 1.77 Å. One O lies between the sites, with 1 O at 1.44 Å and 1 Si at 1.75 Å. Those two atoms are 1.44 Å apart.", "energy_eV": {"HSE06": -1117.19}, "of_which_Kumagai_Oba_correction_eV": 1.206, "nearest_atoms": ["O -0.09 -0.24 -0.67", "O 0.09 0.24 0.67", "Si 0.09 -1.22 1.66", "Si 0.95 0.72 -1.74", "O -1.42 -1.60 1.06", "O -3.82 -1.90 0.61"], "next_state_found": {"method": "HSE06", "higher_by_eV": {"HSE06": 0.04}, "net_spin_μB": 0, "structure": "One O lies between the sites, with 1 O at 1.40 Å and 2 Si at 1.80 to 2.07 Å. One O lies between the sites, with 1 O at 1.40 Å and 2 Si at 1.81 to 1.95 Å. Those two atoms are 1.40 Å apart."}}, {"method": "HSE06", "charge": -3, "stable_for_fermi_levels_eV": [7.05, 7.78], "net_spin_μB": 1, "structure": "One O lies between the sites, with 2 Si at 1.63 to 1.70 Å. One O lies between the sites, with 2 Si at 1.75 to 1.78 Å and 2 O at 2.05 to 2.13 Å. One O lies between the sites, with 2 Si at 1.68 to 1.75 Å and 2 O at 2.05 to 2.19 Å. A 2-fold site of O is empty, 1.04 Å from the O, 1.86 Å from the O and 1.55 Å from the O. Its largest moments, in μB, are 0.56 on O, 0.25 on O and 0.14 on O.", "energy_eV": {"HSE06": -1110.136}, "of_which_Kumagai_Oba_correction_eV": 2.7, "nearest_atoms": ["O 0.52 -0.62 1.09", "O 0.40 -0.14 -1.36", "O -0.75 1.04 -0.14", "Si -0.24 0.86 1.45", "Si 0.95 -1.40 -0.27", "Si -1.56 2.59 -0.08", "Si 1.99 0.38 -1.96", "O 2.28 -1.15 -1.34", "O -1.02 2.47 1.50", "O 1.86 -2.54 0.56", "O 2.33 -5.02 0.83"], "next_state_found": {"method": "HSE06", "higher_by_eV": {"HSE06": 0.11}, "net_spin_μB": 1, "structure": "One O lies between the sites, with 2 Si at 1.68 to 1.76 Å. One O lies between the sites, with 1 Si at 1.71 Å and 1 O at 2.23 Å. Those two atoms are 2.23 Å apart. Its largest moments, in μB, are 0.78 on O and 0.15 on O."}}], "search": {"charges_tried": [-6, -5, -4, -3, -2, -1, 0, 1, 2], "r2SCAN_relaxations_in_the_small_cell": 690, "r2SCAN_relaxations_in_the_main_cell": 74, "HSE06_relaxations": 32}, "host_crystal": {"lattice": "relaxed in r²SCAN", "primitive_cell_Å": ["4.9208 0.0000 0.0000", "-2.4604 4.2615 0.0000", "0.0000 0.0000 5.4165"], "atoms_Å": ["Si 2.3079 0.0000 3.6110", "Si -1.1539 1.9987 1.8055", "Si 1.3064 2.2628 0.0000", "O -1.0889 3.1153 2.9720", "O 0.3069 1.7608 1.1665", "O 0.7820 3.6469 4.7775", "O 3.2424 0.6146 2.4444", "O 1.3715 1.1462 4.2499", "O 2.7673 2.5007 0.6389"], "static_permittivity_in_r2SCAN_xx_yy_zz": [4.4, 4.4, 4.6], "supercells": {"small": {"atoms": 72, "nearest_image_Å": 10.1}, "main": {"atoms": 144, "nearest_image_Å": 13, "matrix": [[-2, 1, 0], [-2, -3, 0], [2, 1, 2]], "k_point": [0.23, -0.23, -0.25]}, "large": {"atoms": 288, "nearest_image_Å": 16.9}}}, "notes_on_the_results": {"notes_with_values_in_HSE06_unless_they_name_another_method": ["O_i–O_i(-3) was, in r²SCAN, 0.37 eV lower with its parts further apart, which isn't counted.", "O_i–O_i(-3) was, in HSE06, 0.25 eV lower with its parts further apart, which isn't counted.", "O_i–O_i(-3) has a charge correction of 2.7 eV, so its energy is less sure.", "O_i–O_i(-3) fits a point charge poorly, so its correction may be off by 0.2 eV, by a rough estimate.", "No state of O_i–O_i(-4) was found, as each relaxation that ended had changed it into other defects or distorted the whole cell.", "O_i(+2) has a state in which atoms of the host have joined or left their sites to take the further holes, which isn't counted. It would lie under the less positive charges for a Fermi level below 0.49 eV."]}, "run_times": ["search of many r²SCAN relaxations, four at a time, in the small cell, 12 runs (73 to 74 atoms): 724 to 4,970 s each on 16 vCPUs (AMD EPYC, Intel Xeon).", "r²SCAN relaxation, in the main cell, 75 runs: 29 to 199 s each on 8 vCPUs (AMD EPYC, Intel Xeon).", "HSE06 band edges, in the primitive cell (9 atoms): 14 s on 32 vCPUs (AMD EPYC).", "r²SCAN band edges, in the primitive cell, 2 runs (9 atoms): 5 to 16 s each on 32 vCPUs (AMD EPYC).", "HSE06 relaxation, in the main cell, 33 runs: 5 to 20 s each on one H100.", "HSE06 relaxation, in the main cell, which ended unfinished, 2 runs: 20 to 26 s each on one H100.", "r²SCAN relaxation, in the large cell: 27 s on 32 vCPUs (AMD EPYC).", "r²SCAN relaxation, in the large cell, 5 runs: 5 to 11 s each on one H100.", "PBE0 relaxation, in the main cell, 6 runs: 5 to 9 s each on one H100.", "PBE0 band edges, in the primitive cell (9 atoms): 12 s on 32 vCPUs (AMD EPYC)."]}